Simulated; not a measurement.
{"formula": "Sc3Ru3SiAs2", "space_group": "P-62m", "property": "electric field gradients and quadrupole couplings", "method": {"name": "r²SCAN", "program": "dft", "known_error": "In our tests on 74 crystals, 83 quadrupole couplings of various elements lay typically 10% from the measured ones, and within 25% four times in five, though small ones can be far off."}, "notes": ["The gradients are for atoms at rest. Vzz is the tensor's principal value of largest size. A coupling is the size of eQVzz/h, for the isotope's tabulated quadrupole moment Q (Stone, IAEA, INDC(NDS)-0833, 2021)."], "caution": "Some of these results are doubtful; see the notes after them.", "values": {"sites": {"Sc": {"Vzz_1e21_V_per_m2": -1.81, "asymmetry": 0.45, "isotope": "45Sc", "quadrupole_coupling_size_MHz": 9.63, "highest_NQR_line_MHz": 2.02}, "Ru": {"Vzz_1e21_V_per_m2": 1.97, "asymmetry": 0.31, "isotope": "101Ru", "quadrupole_coupling_size_MHz": 21.9, "highest_NQR_line_MHz": 6.44}, "Si": {"Vzz_1e21_V_per_m2": -1.55, "asymmetry": 0.0}, "As": {"Vzz_1e21_V_per_m2": -9.3, "asymmetry": 0.0, "Vzz_axis": "along c", "isotope": "75As", "quadrupole_coupling_size_MHz": 70.0, "highest_NQR_line_MHz": 35.0}}}, "structure": {"cell": {"a": 6.746, "c": 3.615}, "sites": [["Sc", "3f", 0.4045, 0, 0], ["Ru", "3g", 0.7582, 0, 0.5], ["Si", "1a", 0, 0, 0], ["As", "2d", "1/3", "2/3", 0.5]], "relaxed_in": "r²SCAN", "starting_structure": "a guess, made by putting other elements into another crystal's structure, and relaxing or resizing it with learned potentials"}, "ground_state": {"method": "r²SCAN", "program": "dft", "energy_above_hull_meV_per_atom": 0, "magnetic_order": "none"}, "notes_on_the_results": {"notes": ["By Löwdin's projections, As's p orbital along the axis of Vzz holds 1.39 electrons, and the two across it 1.30 each on average. These counts move charge from anions to cations, so they compare only between sites with like neighbours, and to about 0.03 electron. In our tests an imbalance of under 0.2 electron followed the gradient poorly.", "At Sc, Ru and Si, a coarser mesh of k-points may change the gradient by up to a quarter, or by 0.04 × 10²¹ V/m² where it is small."]}, "run_times": {"this_property": ["r²SCAN single point with electric field gradients (9 atoms, 3,312 k-points): 19 s on 16 vCPUs (AMD EPYC).", "r²SCAN single point with electric field gradients (9 atoms, 1,800 k-points): 36 s on 4 vCPUs (AMD EPYC).", "r²SCAN single point (9 atoms, 896 k-points): 30 s on 4 vCPUs (AMD EPYC).", "Together these used 9.5 vCPU-minutes."]}}